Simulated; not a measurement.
{"material": "amorphous Si₈₁N₁₂O₇ at 2.475 g/cm³", "nominal_atomic_percent": {"N": 12.0, "O": 7.0, "Si": 81.0}, "how_its_cells_were_made": "Learned potentials (NEPs) cooled 6 melts of about 100 atoms (starting temperature 2700 to 2900 K) at 4.7 to 5.1 K/ps, at the stated density. Of several coolings of each, the amorphous one of lowest energy was annealed by the learned potential PET-MAD. The amorphous ones were 5 from NEP89 and 1 from the NEP fitted to PBEsol. VASP, in r²SCAN+rVV10 without spin, then relaxed each glass's atoms at 0 K. Springs hindered gas molecules from forming while it was hot. The density is an input. So fast a quench leaves far more dangling bonds than a real film has, and the composition may really crystallise or unmix.", "cell": "Number 5 of 6. One cell's values scatter about the glass's.", "atoms_in_the_cell": {"N": 12, "O": 7, "Si": 81}, "structure": {"method": "A learned potential's quench, last relaxed in r²SCAN+rVV10 by our DFT code.", "cubic_cell_side_angstrom": 11.968, "positions_angstrom": {"N": [[5.53, 10.93, 3.0], [10.19, 0.48, 9.48], [7.5, 1.46, 9.44], [8.27, 11.05, 10.98], [7.73, 9.95, 1.6], [11.9, 4.88, 10.57], [8.48, 0.69, 1.31], [11.06, 7.54, 10.43], [3.38, 11.32, 1.22], [5.94, 11.54, 0.39], [10.31, 2.23, 11.75], [4.87, 8.85, 1.16]], "O": [[0.52, 6.65, 8.01], [2.95, 4.48, 4.68], [10.76, 6.17, 6.09], [2.55, 7.0, 5.33], [1.05, 4.92, 6.14], [11.27, 4.34, 7.98], [3.48, 5.32, 7.16]], "Si": [[3.95, 5.66, 1.87], [0.06, 3.67, 9.32], [11.96, 3.85, 2.14], [5.63, 7.46, 8.22], [8.32, 10.61, 7.6], [5.24, 10.91, 9.02], [7.77, 5.25, 5.91], [0.42, 2.1, 6.09], [7.72, 6.53, 7.9], [2.95, 10.95, 8.66], [1.56, 5.65, 1.76], [10.59, 5.66, 1.33], [11.94, 10.96, 6.86], [0.84, 7.76, 10.79], [3.39, 1.93, 3.03], [1.79, 9.43, 7.36], [1.9, 10.65, 1.83], [8.52, 1.1, 3.01], [1.35, 5.58, 11.39], [6.47, 8.0, 4.2], [6.01, 8.97, 9.95], [8.43, 2.97, 9.13], [8.56, 8.59, 0.85], [8.73, 5.3, 2.62], [3.68, 6.22, 8.57], [1.34, 11.41, 10.33], [6.65, 2.44, 3.13], [11.8, 8.76, 4.14], [5.31, 8.58, 6.15], [8.51, 0.0, 9.55], [1.68, 1.57, 11.2], [1.59, 11.93, 5.39], [6.12, 10.61, 6.91], [2.35, 3.02, 9.46], [5.23, 0.57, 3.63], [1.15, 1.79, 3.87], [1.91, 9.91, 4.08], [9.19, 8.4, 7.54], [10.49, 5.92, 10.88], [10.75, 10.5, 2.91], [1.73, 7.57, 8.68], [3.34, 4.84, 10.45], [5.41, 1.15, 11.83], [4.92, 10.57, 1.39], [3.25, 0.54, 6.9], [6.09, 4.03, 4.76], [8.37, 3.15, 6.79], [8.49, 6.8, 4.36], [11.86, 5.54, 7.07], [2.54, 5.47, 5.85], [5.06, 4.6, 0.07], [10.27, 8.84, 9.54], [3.04, 8.57, 5.58], [6.57, 2.93, 0.8], [7.64, 11.35, 0.58], [9.8, 3.19, 3.08], [7.03, 10.03, 3.21], [4.18, 2.3, 8.11], [4.62, 8.0, 11.53], [5.35, 0.49, 5.89], [10.27, 7.68, 5.59], [3.31, 1.08, 0.84], [7.33, 6.61, 1.31], [5.73, 1.16, 9.55], [8.26, 5.32, 9.88], [8.87, 11.1, 4.11], [11.83, 2.04, 0.65], [6.45, 6.22, 11.23], [4.11, 4.13, 3.59], [10.86, 9.12, 1.05], [9.79, 11.65, 6.12], [10.05, 2.01, 5.53], [8.92, 2.31, 0.79], [6.02, 2.6, 6.57], [8.24, 9.31, 10.61], [10.41, 2.12, 10.0], [5.34, 7.52, 2.24], [0.21, 0.31, 2.29], [0.88, 9.75, 11.94], [11.95, 7.35, 2.22], [11.32, 11.14, 9.14]]}}, "density": {"method": "It's an input.", "g_per_cm3": 2.48}, "pressure": {"method": "The static pressure at that density, in r²SCAN+rVV10 by our DFT code.", "known_error": "It was within 1.5 GPa of VASP's in 19 films. It depends on the quench, and isn't a prediction of a deposited film's stress.", "gpa": 1.7}, "thermal_conductivity": {"method": "Calculated by the harmonic theory of Allen and Feldman, in r²SCAN+rVV10 without spin, by our plane-wave PAW DFT code. That relaxed the cell's atoms again at its volume, to 0.003 eV/Å, and found its force constants by perturbation theory, at 500 eV and the k-point (¼, ¼, ¼). They were interpolated to 4×4×4 wavevectors, with the long-ranged forces of the Born charges. A mode's diffusivity sums its couplings to the others by the heat flux, and we gave that sum's delta function a Gaussian's standard deviation of 1.2 meV, which is four spacings of the lower half of the modes. The modes have Bose–Einstein statistics, and the structure is frozen at every temperature. Anharmonicity, the long free paths of sound waves, any electrons' heat and a film's interfaces are left out.", "known_error": "It failed its check, and can read far too low. For 17 films of silicon nitride, silicon and carbon at room temperature, it gave a median 0.7 of the measured value, and 0.4 to 1.0 for eight in ten. It told them apart no better than one constant does. Hydrogenated silicon came out at a third of the measured value, and a bulk diamond-like carbon at under a tenth. Three carbon films read 0.8 to 1.5 at room temperature, and 0.4 to 0.9 at 100 K.", "cautions": ["Some of these results are doubtful; see the notes after them."], "at_300_k_w_per_m_k": 0.727, "along_x_y_and_z_at_300_k_w_per_m_k": [0.771, 0.708, 0.701], "by_temperature_w_per_m_k": {"100 K": 0.413, "150 K": 0.557, "200 K": 0.642, "250 K": 0.694, "300 K": 0.727, "400 K": 0.763, "500 K": 0.782, "600 K": 0.793}, "notes_on_the_results": {"cautions": ["In this cell, halving or doubling the Gaussian changes the value at 100 K by 12%."]}}, "dielectric_response": {"method": "Perturbation theory in r²SCAN+rVV10 by our DFT code, on a shifted 2×2×2 mesh, with the ions' part from the harmonic modes at Γ. One soft mode can dominate that part in a cell.", "known_error": "These weren't checked against measurements, and defect levels in a quenched cell's gap can inflate them. In 16 cells the electronic constant was a median 7% above that of a method in VASP, and the static one 11%.", "electronic_dielectric_constant": 14.6, "static_dielectric_constant": 16.9, "mean_born_charges_e": {"N": -3.4, "O": -2.53, "Si": 0.72}}, "run_times": ["r²SCAN+rVV10 relaxation, perturbation theory with a field and Allen–Feldman sums in our DFT code (100 atoms): 813 s on 16 vCPUs (AMD EPYC)."]}